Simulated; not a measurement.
{"formula": "W2Rh5Pt", "space_group": "Amm2", "property": "plasma frequency and Fermi velocity", "method": {"name": "r²SCAN", "program": "The DFT code and BoltzTraP2 26.3.1", "known_error": "In our tests on 28 metals, its plasma frequencies missed the measured ones by 13% in the median and were mostly too high, most of all in the magnets Fe and FeSn, at 1.7 and 2.6 times the measured."}, "notes": ["BoltzTraP2 interpolated the bands from 812 irreducible k-points. The sums over the Fermi surface are at 300 K, without spin–orbit coupling. The plasma frequency is Drude's, unscreened. All electrons are taken to have one mean free path λ, which isn't calculated. Correlations that make electrons heavier are left out."], "values": {"plasma_frequency_eV": 3.65, "rms_fermi_velocity_1e5_m_per_s": 3.03, "resistivity_times_mean_free_path_1e-16_ohm_m2": 12.0, "lowest_plasma_frequency_eV": 3.55, "highest_plasma_frequency_eV": 3.81, "resistivity_times_mean_free_path_along_best_axis_1e-16_ohm_m2": 10.6, "resistivity_times_mean_free_path_along_worst_axis_1e-16_ohm_m2": 13.2}, "structure": {"cell": {"a": 4.365, "b": 5.506, "c": 9.479}, "sites": [["W", "2a", 0, 0, 0], ["W", "2b", 0.5, 0, 0.3277], ["Rh", "2a", 0, 0, 0.4955], ["Rh", "4d", 0, 0.246, 0.2454], ["Rh", "4e", 0.5, 0.2494, 0.5779], ["Pt", "2b", 0.5, 0, 0.83]], "relaxed_in": "r²SCAN", "starting_structure": "a calculated one from the Open Quantum Materials Database"}, "ground_state": {"method": "r²SCAN", "program": "dft", "energy_above_hull_meV_per_atom": 6, "magnetic_order": "none"}, "notes_on_the_results": {"notes": ["The plasma frequency is 3.81 eV along a, 3.60 along b and 3.55 along c, with a root mean square of 3.65. On their own k-mesh, these sums have 0.79 states per eV and atom at the Fermi level.", "The resistivity times λ is 10.6 × 10⁻¹⁶ Ω m² along a, 12.7 along b and 13.2 along c, with a harmonic mean of 12.0."]}, "run_times": {"this_property": ["r²SCAN single point with band energies (8 atoms, 441 k-points, bands at 124 k-points): 31 s on 4 vCPUs (AMD EPYC).", "r²SCAN single point with band energies, 4 runs (8 atoms, 441 k-points): from 14 s (bands at 301 k-points) to 22 s (bands at 812 k-points) on 16 vCPUs (AMD EPYC), summing to 70 s.", "BoltzTraP2, band interpolation and Boltzmann transport, 3 runs (8 atoms, 9 bands): from 4 s (124 irreducible k-points) to 9 s (812 irreducible k-points) on 4 vCPUs (AMD EPYC), summing to 19 s.", "Together these used 22 vCPU-minutes."]}}